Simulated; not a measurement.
{"formula": "ZrRuRhAl", "space_group": "F-43m", "property": "surface energy and work function", "of": {"face": "(1 0 0)", "termination": "half a plane of RuRh, with ZrAl at 1.57 Å beneath it as cut"}, "method": {"name": "r²SCAN on a slab", "program": "dft", "known_error": "In our r²SCAN tests, work functions were 0.2 eV too low on average and up to 0.7 (37 faces of 16 crystals), and five elements' mean surface energies within 21% of measurement; compounds' are untested."}, "notes": ["The surface stress is rough: in our test on one face of a metal, it went from 0.8 to 1.9 N/m with the mesh and the thickness.", "The cut leaves half of one plane on each side, and a face that ends in a whole plane can have very different values.", "The cut breaks 20.4 Ru–Rh (3.13 Å), 10.2 Rh–Al (2.71 Å), 10.2 Ru–Al (2.71 Å), 10.2 Zr–Al (3.13 Å), 10.2 Zr–Rh (2.71 Å) and 10.2 Zr–Ru (2.71 Å) bonds per nm², for the two new faces together.", "The slab is bare and stoichiometric. A learned potential (PET-OMat) chose its cut and starting positions, from which r²SCAN relaxed it. A reconstruction may have been missed, and no other thickness was tried."], "caution": "The crystal's structure or ground state is in some doubt; see the notes after the results.", "structure": {"cell": {"a": 6.267}, "sites": [["Zr", "4a", 0, 0, 0], ["Ru", "4c", 0.25, 0.25, 0.25], ["Rh", "4d", 0.75, 0.75, 0.75], ["Al", "4b", 0.5, 0.5, 0.5]], "relaxed_in": "r²SCAN", "starting_structure": "a calculated one from the Alexandria database", "slab": {"atoms": 40, "thickness_A": 15.7, "surface_cell": {"a": 6.27, "b": 6.27, "gamma": 90.0}}}, "values": {"surface_energy_J_per_m2": 2.51, "work_function_eV": 3.58, "tensile_surface_stress_averaged_over_directions_N_per_m": 2.6, "outer_atoms_move_out_from_slab_middle_A": {"Rh": -0.29, "Ru": -0.29}}, "ground_state": {"method": "r²SCAN", "program": "dft", "energy_above_hull_meV_per_atom": 0, "magnetic_order": "none"}, "notes_on_the_results": {"notes": ["Another cut of this face gives 2.76 J/m², as the mean of its two sides.", "The remaining notes are on the crystal's structure and ground state.", "The ground state's bands, in r²SCAN, touch or overlap only slightly, and that functional can close a real gap."]}, "run_times": {"this_property": ["The learned potential PET-OMat, first guess at the structure, which DFT may not use (4 atoms): 12 s on 4 vCPUs (Intel Xeon).", "The learned potential PET-OMat, screening and relaxations of candidate slabs, 3 runs (at most 112 atoms): from 34 s (1 face) to 74 s (8 faces) on 16 vCPUs (AMD EPYC), summing to 2.4 min.", "r²SCAN relaxation in a fixed cell, 5 runs (cell with vacuum): from 23 s (16 atoms, 81 k-points, 5 steps) to 98 s (32 atoms, 45 k-points, 5 steps) on 16 vCPUs (Intel Xeon), summing to 5.3 min.", "r²SCAN single point, 6 runs: from 7 s (16 atoms, 169 k-points, cell with vacuum) to 67 s (8 atoms, 1,872 k-points) on 16 vCPUs, summing to 3.6 min.", "r²SCAN single point, 4 runs: from 50 s (4 atoms, 3,042 k-points) to 1.7 min (4 atoms, 3,510 k-points) on 4 vCPUs (Intel Xeon), summing to 4.8 min.", "Together these used 3.4 vCPU-hours.", "These runs were for 5 cuts of its faces together."]}}